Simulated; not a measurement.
{"formula": "Tl2LaNpS4", "space_group": "P2/m", "property": "magnetic ground state among collinear orders", "method": {"name": "r²SCAN+rVV10", "program": "dft", "known_error": "On compounds of Ce, Yb and the actinides in our tests, it told rightly whether a magnet has a net moment or is an antiferromagnet in 29 of 41, and gave moments to 30 of 43 that have no magnetic order."}, "notes": ["The moments are spins alone, and a site's is that within a sphere whose radius is about 0.4 of its atom's shortest bond.", "A partly filled 5f shell has several states in r²SCAN, and a calculation can end in one that is up to 0.1 eV per atom above the lowest, with another gap and another ranking of the magnetic orders.", "The moments on neptunium are the spins alone, without the orbital moment, which opposes the spin and is usually as large or larger. The real moments on neptunium, and their order, may be quite different, or they may vanish."], "caution": "Some of these results are doubtful; see the notes after them.", "structure": {"cell": {"a": 7.255, "b": 4.185, "c": 7.757, "beta": 108.14}, "sites": [["Tl", "1a", 0, 0, 0], ["Tl", "1e", 0.5, 0.5, 0], ["La", "1f", 0, 0.5, 0.5], ["Np", "1g", 0.5, 0, 0.5], ["S", "2m", 0.2425, 0, 0.707], ["S", "2n", 0.2717, 0.5, 0.2959]], "relaxed_in": "r²SCAN+rVV10", "starting_structure": "a calculated one from the Alexandria database"}, "values": {"magnetic_order": "antiferromagnetic", "kind_of_order_is_decided_in_this_method": true, "net_moment_μB_per_formula_unit": 0.0, "site_moments_μB": {"Np": [3.62, -3.62]}, "list_of_orders": [{"order": "the ground state's order (spins opposed in none of the Np–Np pairs at 4.19 Å, all at 7.26 Å and all at 7.76 Å)", "energy_meV_per_magnetic_atom": -2.4}, {"order": "spins opposed in none of the Np–Np pairs at 4.19 Å, all at 7.26 Å and none at 7.76 Å", "energy_meV_per_magnetic_atom": -2.2}, {"order": "spins opposed in all of the Np–Np pairs at 4.19 Å, all at 7.26 Å and all at 7.76 Å", "energy_meV_per_magnetic_atom": -0.2}, {"order": "spins opposed in none of the Np–Np pairs at 4.19 Å, none at 7.26 Å and all at 7.76 Å", "energy_meV_per_magnetic_atom": -0.1}, {"order": "parallel spins", "energy_meV_per_magnetic_atom": 0}]}, "ground_state": {"method": "r²SCAN+rVV10", "program": "dft", "energy_above_hull_meV_per_atom": null}, "notes_on_the_results": {"notes": ["By their coarse meshes of k-points, the list's energies can be several meV off.", "Spins are parallel out to 4.19 Å, and opposed in all of the Np–Np pairs at 7.26 Å and in all at 7.76 Å. The spins form alternating (1 0 −1) layers, 6.1 Å apart.", "This is the lowest state found from eight collinear starts. The list's distances and energies, per Np, are from rougher runs with fewer k-points, on the structure relaxed from parallel spins. With the full k-points, and relaxed only where that promised a gain, this state lies 2.2 meV per Np below parallel spins. Relaxing this order promised next to no gain, so its structure is the one to which the parallel start relaxed. The list leaves out further states.", "r²SCAN puts the filled 5f levels of neptunium too high and the empty ones too low, so the real gap may be much wider than r²SCAN's. The ground state leaves out spin–orbit coupling, which may narrow its gap.", "The f electrons can settle in several states here, and a plain start needn't reach the lowest. So after a first relaxation and search of the magnetic orders, the DFT code searched for it, on coarse settings and with no symmetry imposed. The r²SCAN+rVV10 structure and order were then found again, starting from that search's orbitals. A lower state may still exist, as in a larger cell. The starts and orders that this record tells of are the second search's. Each search of the orbitals was also tried with a negligible U, of 10⁻⁶ eV, which can change where it ends. The crystal isn't compared with competing phases, since their orbitals weren't searched in that way. The ground state wasn't run with spin–orbit coupling."]}}